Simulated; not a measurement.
{"film": "amorphous In–Ga–Zn oxide (In:Ga:Zn = 1:4:1)", "defect": "one added F", "series": "Added F atoms in amorphous In–Ga–Zn oxide (In:Ga:Zn = 1:4:1), from site to site", "method": "Plane-wave PAW DFT in our DFT code, at the one k-point (¼, ¼, ¼) and at the film's own fixed lattice. r²SCAN found the structures, with the middle of a smooth cutoff at 330 eV in the searches and then at 540 eV. HSE06, DD-PBE0 and HISS are single points at those structures, at 510 eV. DD-PBE0 has 1/ε∞ = 0.294 of exact exchange, by the film's calculated ε∞, and HISS is a double range-separated hybrid. An even number of electrons was relaxed without spin, and then tested for a lower magnetic state in r²SCAN, but not in the hybrids. \"HSE06, relaxed\" is no single point, but has each structure converged again in HSE06. At each charge DFT relaxed starting structures about the site. Where a first round of those gave a form of the wanted sort, with an even number of electrons, a learned potential proposed more. The lowest form of that sort was taken, which needn't be the lowest in the cell. Where hops were searched, it then settled, step by step, into any lower minimum that it reaches with its charge kept, either over less than 0.2 eV or, if that minimum is no hop away, by a way no higher than its lowest hop. The film wasn't annealed about it. Only the ion F⁻ was searched, between the film's atoms or in the place of an O that it pushes out. The first starts lay within about 3.5 Å of the chosen O, and were followed wherever they relaxed to. A formation energy has the Fermi level at the same method's conduction edge, counts F from ½F₂ at rest, and has Kumagai and Oba's correction for a charge's images. The edges are from a 2×2×2 mesh through Γ. Electrons that spread over more than a quarter of the atoms are the band's, and give no value. Atoms' charges and spins, lengths and harmonic wavenumbers are r²SCAN's, the last with all but the defect's own atoms held. A free energy adds the ideal gases, those atoms' modes and an O₂'s spin states, less the chosen O's three modes for each O of the film that those atoms include or replace, and no other change in the film's vibrations or edges. To see whether the glass itself had relaxed, each of r²SCAN's forms was undone and relaxed, which can miss a gain. A form one hop away wasn't, and may include one. It's the end of a hop that was recorded, and others may end lower. In, Ga and Zn count as bonded to O, F or N within 2.65, 2.35 and 2.5 Å, and to Cl within 0.35 more. Two anions are bonded within 2.1 Å, or 2.3 with Cl. A metal's count of O leaves out an added O₂. Its bond to O is broken or made if it passes that length by 0.15 Å on both sides. Coordinates are in Å from the middle of the defect's anions, or from the O that has most of a lone hole, as are a form's distances to the chosen site and to other forms. The film's change leaves out any atom that is added or taken out, with its bonds.", "film's_making": "The film is modelled by 8 cubic, periodic and stoichiometric cells of 174 atoms, with no surface and no hydrogen of their own. A learned potential cooled each from a melt, at 10 K/ps from 1,900 to 700 K, at no pressure. r²SCAN relaxed the cells to zero pressure, though a cube keeps a shear stress of about 1 GPa, and aged them: it put a vacancy (neutral, and +2) or a proton at each O, or a hydride beside each metal atom, relaxed, undid that and relaxed again, and kept any form that was over 0.04 eV lower with no O–O or metal–metal bond. A wider search can still find lower ones. A sputtered or ALD film isn't made so, and its structure may differ.", "known_errors": "At 30 sites of ten such defects in three compositions, r²SCAN's search was repeated with up to twice the starts and other random shakes. Of their 55 forms, 51 kept their energy within 0.05 eV. The other four differed by 0.3 to 0.5 eV (20 to 35% of r²SCAN's mean gap), two each way, so a search can miss a lower form. In cells four times as large, relaxed again in r²SCAN at the lower cutoff and with no new search, 55 formation energies moved by 0.13 eV, and 39 levels by 0.12 (root mean squares; both about 9% of that gap). Those of charged added O, of two holes and of two trapped electrons moved by up to 0.5. At the same structures, 16 r²SCAN levels differed in VASP by 0.04 eV, and 47 formation energies by 0.08 (root mean squares; 3 and 6% of that gap).", "lab_check": "No energy or level of this defect in an amorphous film was compared with a measurement, so those and their trends with composition are unchecked. In crystals, the enthalpies of making ZnF₂ and GaF₃ from their metals' oxides and F₂, with O₂ given off, were compared with measured ones, at 298 K and with r²SCAN's harmonic modes. HSE06's were 2.5% off (0.05 eV for each F; a root mean square), within our bar of 0.2 eV, r²SCAN's and DD-PBE0's 3%, and HISS's 6%. HSE06's gap of amorphous InGaZnO₄ is 21% under measured ones, and DD-PBE0's and HISS's are 8 to 9% over.", "cell": {"atoms": "In12 Ga48 Zn12 O102", "side_Å": 12.86, "film's_density_g/cm³": 5.53}, "site": "cell 5, site 85, an O that was chosen at random, apart from its cell's others", "cell's_gap_eV": {"r²SCAN": 1.69, "HSE06": 2.87, "DD-PBE0": 4.02, "HISS": 3.81, "HSE06, relaxed": 2.9}, "calculated_static_permittivity_in_the_correction": 11.9, "charges": [{"charge": "−1", "starting_structures": "45", "it_is": "a fluoride ion", "its_anions": [{"atom": "F", "its_metals_(and_how_many_O_each_has)": "Ga at 1.96 Å (4 O), Zn at 2.11 Å (4 O)", "Bader_charge_e": -0.8}], "from_the_chosen_site_Å": 5.09, "film's_change": {"furthest_move": "O by 0.41 Å", "bonds_broken": "1 Ga–O"}, "atoms_within_3.5_Å_xyz": "F 0.00 0.00 0.00; Ga -0.52 1.73 0.76; Zn 0.23 0.63 -2.00; Ga 2.14 -1.14 -0.55; O -0.92 0.49 2.27; O 0.45 2.30 -0.94; Ga 0.64 -0.46 2.48; O 1.15 -1.05 -2.09; O 2.14 -0.61 1.37; O -2.14 2.08 -0.08; O -2.94 -0.85 0.27; O 1.35 -2.86 -0.05; O 0.90 2.52 1.73; O -1.26 -0.02 -3.10; O 3.16 0.52 -1.02", "its_own_atoms'_wavenumbers_cm⁻¹": [378, 326, 185], "formation_energy_eV": {"r²SCAN": -3.03, "HSE06": -3.04, "DD-PBE0": -3.59, "HISS": -3.69, "HSE06, relaxed": -3.07}, "of_which_the_images'_correction_in_r²SCAN_eV": 0.12, "to_add_for_a_free_energy_eV": {"against": "1 bar of F₂", "100 °C": 0.33, "250 °C": 0.45}}], "note_on_the_runs": "A run of rough relaxations has up to four, with the time of all and the steps of the longest.", "run_times": ["rough r²SCAN relaxations of a search, in our DFT code, 14 runs (174 to 175 atoms): 72 to 1,712 s each on 4 vCPUs (AMD EPYC, Intel Xeon).", "relaxations with a learned potential, and not DFT (175 atoms): 9 s on one shared H100.", "r²SCAN relaxation and single point, in our DFT code, 2 runs (174 to 175 atoms): 364 to 414 s each on 8 vCPUs (Intel Xeon).", "single points in HSE06, DD-PBE0, HISS, with the search for lower states, in our DFT code, 2 runs (174 to 175 atoms): 41 to 43 s each on one H100.", "HSE06 relaxation and single point, in our DFT code, 2 runs (174 to 175 atoms): 23 to 27 s each on one H100.", "r²SCAN force constants by finite differences, in our DFT code, 2 runs (174 to 175 atoms): 244 to 530 s each on 8 vCPUs (AMD EPYC, Intel Xeon).", "the molecule F₂ in each method, with its modes, in our DFT code (2 atoms): 341 s on 8 vCPUs (Intel Xeon).", "single points in r²SCAN, HSE06, DD-PBE0, HISS, with the search for lower states, in our DFT code (174 atoms): 129 s on one H100.", "single points in HSE06, with the search for lower states, in our DFT code (174 atoms): 39 s on one H100."]}